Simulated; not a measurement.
{"formula": "Si3N4", "space_group": "P6_3/m", "property": "point defect", "of": {"defect": "N vacancy", "site": ["N", "2c", "1/3", "2/3", 0.25]}, "method": {"name": "r²SCAN supercell at one k-point, searched from several starting structures in PBEsol, corrected for its size, and set against HSE06's band edges, with the energies of the states that are stable or nearly so from a larger supercell of 168 atoms", "program": "VASP 6.6.1, with our DFT code for the band edges and the permittivity, and pydefect 0.10.1 for the correction", "known_error": "Seven anion vacancies' levels were 0.6 eV from measured ones on average; formation energies were 0.5 eV off for Schottky and Frenkel pairs, nearly all in halides, and a like calculation of neutral oxygen vacancies was 0.8 eV off; those tests had no larger supercell."}, "notes": ["N₂ is taken as no richer than at 1000 K and 1 bar, and all else is at 0 K.", "The remaining notes are on the crystal's structure and ground state.", "The gap in r²SCAN is typically 20 to 30% too narrow, by our tests."], "caution": "Some of these results are doubtful; see the notes after them.", "values": {"host_band_gap_eV": 5.77, "stable_charges": [1, 0, -1, -2, -3], "further_charges_may_be_stable": true, "transition_levels": [{"charges": "+1/0", "above_valence_band_eV": 2.87, "below_conduction_band_eV": 2.9}, {"charges": "0/-1", "above_valence_band_eV": 3.34, "below_conduction_band_eV": 2.43}, {"charges": "-1/-2", "above_valence_band_eV": 5.32, "below_conduction_band_eV": 0.45}, {"charges": "-2/-3", "above_valence_band_eV": 5.51, "below_conduction_band_eV": 0.25}], "formation_energy_with_fermi_level_at_valence_band_top_eV": {"+1": 0.68, "0": 3.55, "-1": 6.88, "-2": 12.2, "-3": 17.72}, "formation_energy_with_fermi_level_in_mid_gap_eV": 3.55, "growth_for_these_energies": {"favours_the_defect": "most", "chemical_potentials_from_elements_at_0_K_eV": {"N": -2.25}, "in_equilibrium_with": ["elemental Si"]}, "opposite_growth": {"chemical_potentials_from_elements_at_0_K_eV": {"N": -1.03}, "in_equilibrium_with": ["N₂ gas at 1000 K and 1 bar"], "adds_to_formation_energy_eV": 1.21}, "unpaired_electrons": {"+1": 0, "0": 1, "-1": 0, "-2": 1, "-3": 0}, "capture_of_a_carrier": {"charge_before": 1, "captures": "electron", "zero_phonon_line_eV": 2.9, "relaxation_energy_eV": 1.13, "mean_phonon_energy_meV": 72, "huang_rhys_factor": 15.8, "classical_barrier_to_nonradiative_capture_eV": 0.7, "emission_peak_if_radiative_eV": 1.77, "emission_width_at_300_K_eV": 0.71}}, "structure": {"cell": {"a": 7.606, "c": 2.906}, "sites": [["Si", "6h", 0.1755, 0.4061, 0.25], ["N", "2c", "1/3", "2/3", 0.25], ["N", "6h", 0.3303, 0.2991, 0.25]], "relaxed_in": "r²SCAN", "starting_structure": "a measured one from the Crystallography Open Database"}, "ground_state": {"method": "r²SCAN", "program": "our DFT code", "energy_above_hull_meV_per_atom": 0, "magnetic_order": "none"}, "notes_on_the_results": {"notes": ["Charges from +3 to −3 were calculated, in a supercell of 84 atoms whose images lie 9.6 Å apart. There, at one mean-value k-point, away from Γ, VASP relaxed 36 defect structures with PBEsol, and then, with r²SCAN, the best at each charge that the defect held. A relaxation stops, often at its first step in the second functional, once it is predicted to gain under 4 meV more in the first or 8 meV in the second, and that gain is counted. One that runs out of steps may have up to 50 meV left. The size correction (after Kumagai and Oba) uses a static permittivity of 7.7. Each of two sites of N had its own search through the charges. The numbers here are for the site N1, on which the defect costs least in r²SCAN, to within 0.1 eV, in mid-gap.", "Aligned by the mean electrostatic potential, HSE06's valence-band top lies 0.68 eV below r²SCAN's, and its conduction-band bottom 0.11 eV above r²SCAN's, whose gap is 4.98 eV with the supercell's settings. Unless it is said below, a deep level stays put while those edges move, so its depth changes by that edge's shift.", "With r²SCAN, VASP also relaxed the states that are stable or nearly so in a larger supercell, of 168 atoms whose images lie 13.2 Å apart, and corrected them likewise. That changed their energies by +0.01 eV at +1, −0.01 eV at 0, −0.03 eV at −1, +0.03 eV at −2 and +0.07 eV at −3. The results include those changes, while the structures, the relaxation that follows a capture and any other state's energy are the first cell's. Counting from the valence-band top, the first cell alone gave (+1/0) at 2.89 eV; (0/−1) at 3.35 eV; (−1/−2) at 5.26 eV; (−2/−3) at 5.48 eV.", "At a charge of +1, its 3 nearest Si (at first 1.73 Å away) move by under 0.05 Å on average. At a charge of 0, with one unpaired electron and 67% of the atoms' spin on two Si and one N, its 3 nearest Si (at first 1.73 Å away) move by up to 0.3 Å inwards. At a charge of −1, its 3 nearest Si (at first 1.73 Å away) move by up to 0.5 Å inwards. At a charge of −2, with one unpaired electron and 44% of the atoms' spin on two Si, its 3 nearest Si (at first 1.73 Å away) move by 0.1 to 0.4 Å inwards. At a charge of −3, its 3 nearest Si (at first 1.73 Å away) move about 0.3 Å inwards.", "At a charge of +1 the defect can capture an electron from the conduction-band bottom, which frees 2.90 eV. The atoms then move, by 2.2 amu^½ Å in mass-weighted distance, and give 1.13 eV to phonons, so the emission peaks at 1.77 eV. Of that relaxation, 0.23 eV is the correction for the cell's size, mostly for the ions' polarisation beyond it. The motion and its forces are only those within the cell. By the forces that set off that motion, the phonons' mean energy is 72 meV, and so the Huang–Rhys factor is 16. That makes the band 0.67 eV wide at half its height in the cold, and 0.71 eV at 300 K. The two states' parabolas cross 0.70 eV up, which is the classical barrier to capture without light. Any error in HSE06's gap passes into these energies. Stiff modes rule the phonons' mean energy, so the Huang–Rhys factor is a lower bound. The electron is taken from its band's edge, though by this method it first traps itself in this crystal, by perhaps 0.28 eV, which would lower the zero-phonon line by as much. In our tests in GaN, this method's emission peaks were 0.15 to 0.9 eV too low.", "That near the conduction-band bottom, and at so high a charge, (−2/−3) may not lie in the gap at all, given the error of the correction for the cell's size.", "The levels on the other site are only for information, and are from r²SCAN's energies in the first supercell, counted from HSE06's valence-band top. On N2 it costs 0.01 eV more in mid-gap, and has (+1/0) at 2.44 eV; (0/−1) at 3.10 eV; (−1/−2) at 5.01 eV; (−2/−3) at 5.58 eV. Another site is within 0.1 eV of the cheapest somewhere in the gap, and its donor and acceptor levels may differ from the reported site's by over 0.25 eV, so the real crystal may have both sites' levels.", "A separate search, for the crystal's doping limits, found this defect lower in the first supercell, with a formation energy at the valence-band top of 6.66 eV at a charge of −1, 11.67 eV at −2, 17.25 eV at −3 and 23.21 eV at −4, though perhaps on another site. So a stable charge or a level may be missing or wrong here.", "The size correction reaches 2.4 eV in the first supercell, so the energy at a charge of −3 is less sure. By this method, the last electron at a charge of −3 is bound hardly more deeply, if at all, than one that traps itself in the perfect crystal, which gains perhaps 0.28 eV with its self-interaction avoided. So it may belong or pass to the host, and that charge may not be stable. The charge −2 is stable by only 0.10 eV, which is within this method's error, so it may not be stable at all. An element's sites are numbered in the order in which the structure lists them. HSE06 often makes so wide a gap too narrow, by a few tenths of an eV or, in the widest, by over 2 eV, so levels may lie further from one edge or both than is given, and one just inside the true gap may be missed. The edges' error also passes into the formation energies of charged states, and of those with a shallow or localised carrier."]}, "run_times": {"this_property": ["Our DFT code, r²SCAN single point (14 atoms, 72 k-points): 5 s on 4 vCPUs (AMD EPYC).", "Our DFT code, HSE06 single point with band energies (14 atoms, 63 k-points, bands at 6 k-points): 34 s on 16 vCPUs (AMD EPYC).", "Our DFT code, r²SCAN single point with band energies (14 atoms, 160 k-points, bands at 4 k-points): 6 s on 4 vCPUs (AMD EPYC).", "Our DFT code, r²SCAN DFPT Γ-point phonons, permittivity and Born charges with their ground state (14 atoms, 72 k-points, 72-point k-mesh for the density and further k-points of its own for the field's response): 18 s on 16 vCPUs (AMD EPYC).", "pydefect, finite-size charge corrections, 43 runs: 2 to 4 s each on 4 vCPUs, summing to 2.1 min.", "Its runs, timed or not, include those on the perfect crystal, and any on an element, but not those behind its hull of competing phases."]}}